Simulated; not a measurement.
{"material": "amorphous Si₄₁C₂₅B₂₃H₁₁ at 2.275 g/cm³", "nominal_atomic_percent": {"B": 23.0, "C": 25.0, "H": 11.0, "Si": 41.0}, "how_its_cells_were_made": "Learned potentials (NEPs) cooled 6 melts of about 108 atoms (starting temperature 2900 to 3400 K) at 6.2 to 30 K/ps, at the stated density. Of several coolings of each, the amorphous one of lowest energy was annealed by the learned potential PET-MAD. The amorphous ones were 2 from NEP89 and 4 from the NEP fitted to PBEsol. VASP, in r²SCAN+rVV10 without spin, then relaxed each glass's atoms at 0 K. Springs hindered gas molecules from forming while it was hot. The density is an input. So fast a quench leaves far more dangling bonds than a real film has, and the composition may really crystallise or unmix.", "cell": "Number 3 of 6. One cell's values scatter about the glass's.", "atoms_in_the_cell": {"B": 24, "C": 27, "H": 12, "Si": 44}, "structure": {"method": "A learned potential's quench, last relaxed in r²SCAN+rVV10 by our DFT code.", "cubic_cell_side_angstrom": 11.016, "positions_angstrom": {"B": [[7.61, 8.03, 6.23], [3.38, 2.68, 6.5], [3.65, 9.16, 7.66], [4.81, 9.77, 6.49], [5.54, 7.55, 0.54], [4.2, 10.81, 7.79], [4.64, 4.98, 10.75], [2.1, 3.94, 9.78], [3.61, 8.9, 5.8], [5.19, 8.41, 3.25], [3.38, 10.63, 5.45], [8.99, 10.98, 1.79], [8.23, 8.17, 1.52], [4.22, 8.62, 0.03], [9.47, 2.7, 2.09], [0.97, 4.97, 5.72], [7.98, 5.0, 7.75], [6.16, 2.6, 9.26], [1.67, 10.79, 0.12], [7.2, 1.63, 8.43], [7.83, 0.5, 7.47], [5.47, 4.08, 9.49], [2.46, 10.67, 7.8], [3.23, 0.88, 6.85]], "C": [[5.47, 5.96, 0.78], [0.19, 5.88, 0.51], [3.04, 5.13, 10.38], [2.97, 6.53, 2.25], [5.69, 6.98, 3.65], [10.47, 10.22, 4.52], [5.0, 5.04, 6.05], [10.43, 5.24, 5.62], [6.45, 2.54, 5.3], [6.96, 8.4, 0.53], [0.19, 7.2, 3.47], [8.43, 6.62, 1.98], [1.92, 4.79, 4.5], [9.09, 9.38, 2.23], [4.18, 0.43, 4.29], [1.98, 10.99, 6.26], [7.32, 10.68, 4.68], [0.4, 8.07, 6.59], [10.25, 4.02, 2.83], [7.65, 4.79, 4.42], [1.31, 1.84, 4.04], [8.52, 7.79, 4.91], [9.69, 1.22, 2.38], [9.5, 2.22, 5.23], [2.04, 3.68, 1.64], [4.66, 4.0, 3.22], [3.16, 7.43, 5.26]], "H": [[10.23, 10.86, 9.15], [2.59, 0.52, 10.9], [1.71, 10.85, 8.7], [1.46, 5.04, 6.82], [4.57, 9.78, 0.05], [6.29, 7.5, 6.15], [2.0, 3.71, 8.61], [6.76, 9.47, 0.41], [10.25, 8.46, 0.01], [4.91, 0.16, 8.68], [0.54, 11.02, 10.84], [8.19, 0.17, 0.9]], "Si": [[10.86, 4.31, 10.39], [8.28, 7.18, 7.92], [10.23, 5.92, 2.18], [10.42, 2.24, 6.93], [9.41, 4.04, 4.52], [10.34, 7.1, 5.15], [3.55, 8.31, 1.95], [10.54, 1.05, 3.97], [3.73, 2.88, 1.92], [5.61, 10.21, 4.18], [5.49, 2.76, 0.15], [7.32, 5.41, 0.92], [1.08, 3.58, 3.23], [9.98, 5.26, 7.42], [6.88, 7.79, 9.67], [10.63, 7.37, 8.2], [1.33, 2.76, 0.13], [7.83, 1.32, 5.57], [7.04, 5.39, 9.51], [10.9, 9.09, 2.98], [9.14, 3.47, 8.74], [0.29, 7.52, 10.54], [4.58, 8.03, 9.09], [4.7, 5.78, 2.49], [3.29, 6.1, 8.74], [1.56, 1.91, 5.92], [0.22, 9.98, 6.21], [2.02, 6.61, 3.86], [2.25, 7.61, 6.94], [7.5, 3.15, 1.45], [2.24, 8.94, 10.79], [4.77, 1.82, 5.39], [2.07, 5.45, 0.94], [1.84, 10.05, 2.06], [2.81, 0.98, 3.1], [8.71, 9.55, 4.11], [9.82, 0.13, 7.74], [4.92, 6.76, 5.36], [6.5, 3.51, 3.56], [4.21, 4.25, 7.62], [7.6, 6.56, 3.75], [3.7, 4.15, 4.88], [6.79, 4.35, 6.05], [6.89, 9.95, 6.51]]}}, "density": {"method": "It's an input.", "g_per_cm3": 2.28}, "pressure": {"method": "The static pressure at that density, in r²SCAN+rVV10 by our DFT code.", "known_error": "It was within 1.5 GPa of VASP's in 19 films. It depends on the quench, and isn't a prediction of a deposited film's stress.", "gpa": -7.1}, "thermal_conductivity": {"method": "Calculated by the harmonic theory of Allen and Feldman, in r²SCAN+rVV10 without spin, by our plane-wave PAW DFT code. That relaxed the cell's atoms again at its volume, to 0.003 eV/Å, and found its force constants by perturbation theory, at 500 eV and the k-point (¼, ¼, ¼). They were interpolated to 4×4×4 wavevectors, with the long-ranged forces of the Born charges. A mode's diffusivity sums its couplings to the others by the heat flux, and we gave that sum's delta function a Gaussian's standard deviation of 1.6 meV, which is four spacings of the lower half of the modes. The modes have Bose–Einstein statistics, and the structure is frozen at every temperature. Anharmonicity, the long free paths of sound waves, any electrons' heat and a film's interfaces are left out.", "known_error": "It failed its check, and can read far too low. For 17 films of silicon nitride, silicon and carbon at room temperature, it gave a median 0.7 of the measured value, and 0.4 to 1.0 for eight in ten. It told them apart no better than one constant does. Hydrogenated silicon came out at a third of the measured value, and a bulk diamond-like carbon at under a tenth. Three carbon films read 0.8 to 1.5 at room temperature, and 0.4 to 0.9 at 100 K.", "cautions": ["Some of these results are doubtful; see the notes after them."], "at_300_k_w_per_m_k": 0.857, "along_x_y_and_z_at_300_k_w_per_m_k": [1.04, 0.888, 0.641], "by_temperature_w_per_m_k": {"100 K": 0.378, "150 K": 0.573, "200 K": 0.706, "250 K": 0.796, "300 K": 0.857, "400 K": 0.932, "500 K": 0.973, "600 K": 0.998}, "notes_on_the_results": {"cautions": ["In this cell, halving or doubling the Gaussian changes the value at 100 K by 16%."]}}, "dielectric_response": {"method": "Perturbation theory in r²SCAN+rVV10 by our DFT code, on a shifted 2×2×2 mesh, with the ions' part from the harmonic modes at Γ. One soft mode can dominate that part in a cell.", "known_error": "These weren't checked against measurements, and defect levels in a quenched cell's gap can inflate them. In 16 cells the electronic constant was a median 7% above that of a method in VASP, and the static one 11%.", "electronic_dielectric_constant": 11.4, "static_dielectric_constant": 15.3, "mean_born_charges_e": {"B": -0.01, "C": -2.73, "H": -0.38, "Si": 1.78}}, "run_times": ["r²SCAN+rVV10 relaxation, perturbation theory with a field and Allen–Feldman sums in our DFT code (107 atoms): 696 s on 16 vCPUs (AMD EPYC)."]}